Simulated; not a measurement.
{"material": "amorphous SiO₂/largely crystalline HfO₂ with an oxide layer of 75% Be and 25% Ca", "family": "dipole layers between amorphous silica and largely crystalline hafnia", "design": {"dopant": "Be", "codopant": "Ca", "share": 25}, "added_cations_1e14_per_cm2": {"Be": 5.44, "Ca": 1.81}, "method": "Learned potentials made this structure. NEP89 quenched the two films, and PET-MAD relaxed them, and then, with every mass set to 25 u, melted the middle of the stack at 5000 K, held it at 3200 K for 4.5 ps, cooled it to 1400 K in 9 ps and then to 100 K, and relaxed it. r²SCAN at 500 eV (PAW, Γ point, dipole correction) then relaxed it for up to 12 steps, towards 0.12 eV/Å. Atoms tagged 0 stayed where the potentials put them, and those tagged 2 moved as one body. The undoped stacks' and crystalline oxides' values were calculated beforehand in the DFT code, with the same PAW files. A threshold shift is the vacuum step of a blank, which is the same stack with a layer of HfO₂, less this stack's.", "check_against_measurements": "This method missed its check: for six elements, differences between mean shifts were 0.32 V off, where 0.25 was allowed and predicting no change gives 0.44. That supports a large change's direction, and not its size. The other quantities are unchecked. No measured shift was compared for Be. No measured shift was compared for Ca.", "limits": "There is no silicon channel, gate metal or fixed charge, and the layer was put at the interface by hand. The potentials have no explicit long-range electrostatics. PET-MAD's energies favour large dipoles more than r²SCAN's do, so it probably exaggerates differences between layers. The slab's free faces can set its gap. The melt's height is fixed by an assumed volume for each oxide, which the added thickness mostly repeats.", "note": "This is one small glass. Its step scatters from glass to glass by 0.6 to 1.2 V, depending on the layer, so only the mean of many is a prediction. A state's shares are as the DFT code divides it among the atoms, and another division would give other shares.", "zero_of_the_shifts": "The blank only adds HfO₂ to HfO₂, which should shift nothing, yet its vacuum step lies 0.26 ± 0.05 V from that of the stack with no layer, for an unknown cause. So the zero of these shifts is unsure by about that much, and those from the blank were mostly more negative than the measured ones. This layer's mean shift is negative from the blank and positive from the stack with no layer, so the calculation doesn't show which way it moves a threshold.", "threshold_shift_of_all_cells_V": {"mean": -0.222, "standard_error": 0.069, "cells": 128, "mean_from_the_stack_with_no_layer": 0.042}, "r2SCAN": {"vacuum_step_hafnia_less_silica_eV": -2.238, "slab_gap_eV": 3.3, "highest_filled_state_shares": {"O": 0.95, "Si": 0.03, "Hf": 0.0, "Be": 0.0, "Ca": 0.02}, "lowest_empty_state_shares": {"O": 0.48, "Si": 0.0, "Hf": 0.51, "Be": 0.01, "Ca": 0.0}, "threshold_shift_V": 0.62, "largest_force_left_eV_per_angstrom": 0.158, "dopants": {"Be": {"effective_coordination_number": 3.38, "oxygen_bond_angstrom": 1.581, "share_of_its_oxygens_on_Si": 0.53, "share_of_its_oxygens_on_Hf": 0.6}, "Ca": {"effective_coordination_number": 5.5, "oxygen_bond_angstrom": 2.375, "share_of_its_oxygens_on_Si": 0.83, "share_of_its_oxygens_on_Hf": 0.5}}, "Si_O_Si_bridges": 40, "oxygens_on_one_Si": 17, "O_O_bonds": 0}, "structure_from_the_learned_potentials": {"cell_angstrom": [10.5, 10.5, 28.0], "elements": "O O O O Si O Si O O O O O Si O O Si Si Si O Si Si O O O Si O Si O O Si O O O Si O O O O O Si Si O O Si O O O O O Si Si O O O O O O Si Si O Si O O O Si Si O O Si O O Si O O Hf Hf O O O O O O O O O Hf Hf O Hf O Hf Hf Hf Hf O O Hf O Hf O O O O O O O O Hf Hf O Hf Hf Hf O O O Hf O O O O O O Hf O Hf O O O O O O Hf Hf O O O Hf O O O O Hf Hf O O Be Be O Ca O Be Ca O Be O O Be O Be", "tags": "1011000011011110101110010000111011011111000100010111010000001110010100101121121211222112121112222122121112122222112222212112111112122121111222121111111111111111", "positions_angstrom": [[3.952, 9.002, 9.346], [8.443, 6.073, 7.863], [2.492, 2.944, 12.675], [4.092, 0.138, 14.612], [9.724, 2.888, 8.344], [2.887, 0.908, 8.049], [4.263, 3.494, 7.017], [10.034, 6.24, 5.853], [0.691, 9.248, 10.185], [3.158, 8.341, 13.092], [4.219, 4.968, 6.35], [10.038, 6.528, 10.172], [3.329, 1.88, 9.293], [3.95, 5.302, 12.849], [4.112, 2.653, 14.616], [7.697, 0.242, 5.874], [2.444, 0.916, 17.695], [8.454, 5.959, 6.23], [5.005, 9.574, 11.734], [1.446, 3.247, 11.429], [3.767, 3.77, 13.419], [3.634, 6.554, 8.212], [2.22, 6.694, 6.047], [10.478, 2.632, 11.739], [1.938, 1.7, 6.962], [7.77, 4.581, 5.64], [6.352, 8.117, 6.134], [4.83, 7.526, 5.989], [7.699, 5.333, 10.282], [4.975, 10.008, 10.165], [7.72, 2.656, 11.789], [3.028, 2.708, 6.261], [8.884, 8.823, 9.04], [8.952, 5.583, 9.353], [8.655, 2.882, 7.157], [9.157, 1.96, 9.582], [4.599, 7.137, 10.887], [5.38, 3.405, 12.632], [2.115, 2.408, 10.225], [9.073, 1.949, 11.2], [7.491, 9.409, 8.517], [9.236, 10.458, 5.431], [0.541, 7.594, 7.948], [9.429, 10.449, 13.272], [6.641, 9.567, 5.402], [3.904, 3.24, 8.609], [10.012, 4.357, 8.979], [6.508, 9.918, 9.698], [6.643, 8.289, 7.717], [3.585, 7.427, 9.58], [6.8, 2.75, 13.144], [2.236, 2.04, 16.505], [7.672, 0.173, 7.508], [1.311, 4.843, 11.309], [0.144, 10.117, 7.715], [0.609, 8.67, 5.547], [5.844, 3.1, 6.846], [0.024, 8.908, 8.796], [0.727, 7.261, 6.348], [7.322, 1.73, 5.322], [0.933, 6.377, 10.97], [9.815, 1.328, 14.104], [2.17, 6.992, 10.15], [1.306, 0.767, 5.79], [0.179, 10.134, 6.085], [4.592, 8.115, 12.274], [0.671, 2.4, 7.763], [2.476, 1.772, 19.041], [3.73, 6.478, 6.614], [7.495, 7.1, 5.588], [4.425, 1.027, 10.114], [7.357, 3.101, 6.228], [9.52, 8.48, 16.671], [9.935, 8.544, 19.111], [7.589, 6.97, 22.25], [9.434, 3.594, 18.182], [2.423, 4.366, 18.333], [8.736, 1.721, 22.678], [5.171, 3.364, 16.923], [9.063, 3.472, 20.865], [1.246, 10.254, 17.549], [8.958, 0.506, 16.389], [3.486, 5.217, 22.675], [1.089, 3.468, 20.672], [1.05, 8.72, 22.63], [9.698, 10.394, 18.22], [8.618, 2.347, 15.463], [8.738, 8.719, 22.678], [3.618, 6.528, 14.494], [6.337, 3.473, 20.665], [1.716, 8.356, 16.444], [6.29, 3.635, 18.461], [9.04, 7.023, 18.067], [7.589, 3.471, 22.251], [3.492, 8.724, 22.674], [6.296, 8.722, 22.619], [4.928, 8.723, 21.145], [5.1, 8.672, 18.993], [10.18, 8.721, 21.156], [3.491, 1.721, 22.674], [2.77, 4.581, 14.732], [3.808, 3.471, 20.857], [6.492, 1.43, 14.047], [9.975, 1.773, 18.982], [5.146, 5.361, 18.936], [3.812, 6.971, 20.865], [9.996, 3.452, 16.324], [4.928, 1.723, 21.144], [7.592, 10.469, 22.251], [1.047, 1.722, 22.633], [10.18, 1.722, 21.157], [2.342, 3.469, 22.255], [5.818, 10.451, 18.449], [7.741, 9.972, 18.288], [9.061, 6.974, 20.86], [6.292, 5.222, 22.622], [2.342, 6.971, 22.255], [6.338, 6.969, 20.663], [1.091, 6.974, 20.671], [4.384, 5.882, 16.256], [3.812, 10.474, 20.858], [7.963, 5.046, 18.3], [2.96, 7.474, 17.952], [2.346, 10.47, 22.256], [3.832, 0.112, 17.412], [5.163, 7.001, 17.789], [5.97, 9.996, 16.417], [10.314, 5.293, 19.07], [5.438, 1.822, 19.07], [1.044, 5.225, 22.623], [1.674, 7.138, 14.799], [8.734, 5.224, 22.674], [4.925, 5.22, 21.147], [1.73, 6.204, 18.79], [6.296, 1.724, 22.618], [7.132, 7.461, 17.188], [7.769, 2.646, 17.437], [3.374, 3.762, 16.438], [0.563, 6.773, 17.322], [9.064, 10.471, 20.865], [1.09, 10.47, 20.675], [6.339, 10.47, 20.665], [7.832, 9.337, 16.002], [10.176, 5.224, 21.15], [5.429, 7.32, 13.381], [1.727, 9.614, 14.848], [3.246, 9.368, 14.409], [4.442, 9.951, 16.036], [0.28, 9.605, 12.906], [6.083, 5.483, 11.712], [8.943, 0.44, 11.789], [4.982, 1.347, 14.425], [1.725, 1.33, 14.385], [7.693, 3.623, 14.201], [2.246, 3.197, 19.427], [0.775, 7.403, 12.23], [8.362, 9.552, 14.098], [1.333, 8.221, 13.597], [3.781, 8.447, 15.723], [0.445, 8.833, 11.59]]}, "structure_after_r2SCAN": {"cell_angstrom": [10.5, 10.5, 28.0], "elements": "O O O O Si O Si O O O O O Si O O Si Si Si O Si Si O O O Si O Si O O Si O O O Si O O O O O Si Si O O Si O O O O O Si Si O O O O O O Si Si O Si O O O Si Si O O Si O O Si O O Hf Hf O O O O O O O O O Hf Hf O Hf O Hf Hf Hf Hf O O Hf O Hf O O O O O O O O Hf Hf O Hf Hf Hf O O O Hf O O O O O O Hf O Hf O O O O O O Hf Hf O O O Hf O O O O Hf Hf O O Be Be O Ca O Be Ca O Be O O Be O Be", "tags": "1011000011011110101110010000111011011111000100010111010000001110010100101121121211222112121112222122121112122222112222212112111112122121111222121111111111111111", "positions_angstrom": [[3.927, 8.949, 9.396], [8.443, 6.073, 7.863], [2.483, 2.823, 12.76], [4.339, -0.483, 14.554], [9.724, 2.888, 8.344], [2.887, 0.908, 8.049], [4.263, 3.494, 7.017], [10.034, 6.24, 5.853], [0.794, 9.156, 10.139], [3.405, 7.869, 13.04], [4.219, 4.968, 6.35], [10.049, 6.493, 10.22], [3.337, 1.863, 9.303], [3.973, 4.969, 12.772], [4.065, 1.97, 14.366], [7.697, 0.242, 5.874], [2.899, 0.104, 17.611], [8.454, 5.959, 6.23], [5.036, 9.387, 11.728], [1.476, 3.189, 11.509], [3.917, 3.444, 13.453], [3.634, 6.554, 8.212], [2.22, 6.694, 6.047], [10.51, 2.557, 11.748], [1.938, 1.7, 6.962], [7.77, 4.581, 5.64], [6.352, 8.117, 6.134], [4.83, 7.526, 5.989], [7.724, 5.245, 10.235], [4.971, 9.943, 10.19], [7.81, 2.656, 11.874], [3.028, 2.708, 6.261], [8.886, 8.835, 9.062], [8.973, 5.574, 9.342], [8.655, 2.882, 7.157], [9.152, 1.964, 9.586], [4.717, 6.961, 10.757], [5.579, 3.272, 12.931], [2.163, 2.416, 10.262], [9.111, 1.91, 11.202], [7.491, 9.409, 8.517], [9.236, 10.458, 5.431], [0.541, 7.594, 7.948], [9.704, 10.339, 13.116], [6.641, 9.567, 5.402], [3.904, 3.24, 8.609], [10.012, 4.357, 8.979], [6.495, 9.913, 9.693], [6.643, 8.289, 7.717], [3.599, 7.36, 9.588], [6.944, 2.408, 13.257], [2.526, 1.139, 16.383], [7.672, 0.173, 7.508], [1.285, 4.784, 11.408], [0.144, 10.117, 7.715], [0.609, 8.67, 5.547], [5.844, 3.1, 6.846], [0.024, 8.908, 8.796], [0.727, 7.261, 6.348], [7.322, 1.73, 5.322], [0.946, 6.308, 11.004], [10.105, 1.112, 14.075], [2.219, 6.878, 10.206], [1.306, 0.767, 5.79], [0.179, 10.134, 6.085], [4.797, 7.846, 12.168], [0.671, 2.4, 7.763], [2.945, 1.018, 18.922], [3.73, 6.478, 6.614], [7.495, 7.1, 5.588], [4.395, 0.967, 10.159], [7.357, 3.101, 6.228], [10.094, 7.85, 16.576], [10.403, 7.815, 19.046], [8.122, 6.207, 22.184], [9.807, 2.876, 18.326], [2.859, 3.567, 18.216], [9.27, 0.958, 22.612], [5.498, 2.637, 16.825], [9.596, 2.709, 20.799], [1.756, 9.417, 17.542], [9.513, -0.073, 16.332], [4.02, 4.454, 22.61], [1.622, 2.705, 20.606], [1.583, 7.957, 22.565], [10.205, 9.678, 18.161], [9.055, 1.857, 15.578], [9.271, 7.956, 22.612], [4.217, 6.139, 14.472], [6.871, 2.71, 20.6], [1.941, 7.583, 16.312], [6.646, 2.875, 18.393], [9.554, 6.27, 18.045], [8.123, 2.708, 22.186], [4.026, 7.961, 22.608], [6.83, 7.959, 22.553], [5.462, 7.96, 21.079], [5.597, 7.957, 18.92], [10.714, 7.958, 21.09], [4.025, 0.958, 22.608], [3.518, 4.182, 14.982], [4.342, 2.708, 20.791], [6.497, 0.928, 13.685], [10.491, 1.024, 18.954], [5.567, 4.585, 18.884], [4.346, 6.208, 20.799], [10.403, 2.935, 16.48], [5.461, 0.96, 21.079], [8.125, 9.706, 22.185], [1.581, 0.959, 22.567], [10.713, 0.959, 21.091], [2.875, 2.706, 22.189], [6.294, 9.71, 18.313], [8.239, 9.322, 18.123], [9.594, 6.211, 20.794], [6.825, 4.458, 22.556], [2.875, 6.208, 22.19], [6.872, 6.206, 20.598], [1.624, 6.21, 20.605], [5.46, 5.704, 15.986], [4.345, 9.71, 20.792], [8.346, 4.318, 18.37], [3.4, 6.634, 17.742], [2.88, 9.707, 22.191], [4.36, -0.539, 17.312], [5.84, 6.266, 17.774], [6.449, 9.202, 16.262], [10.794, 4.546, 19.036], [5.889, 1.059, 19.006], [1.578, 4.462, 22.557], [2.116, 6.399, 14.696], [9.268, 4.46, 22.609], [5.459, 4.457, 21.081], [2.239, 5.436, 18.67], [6.829, 0.96, 22.552], [7.777, 6.778, 17.261], [8.185, 1.902, 17.513], [3.677, 2.796, 16.368], [0.978, 5.961, 17.242], [9.598, 9.708, 20.8], [1.624, 9.707, 20.61], [6.873, 9.707, 20.599], [8.412, 8.779, 15.886], [10.709, 4.461, 21.085], [5.742, 6.99, 13.149], [1.829, 8.854, 14.658], [3.415, 8.816, 14.396], [4.873, 9.285, 15.898], [0.676, 9.924, 12.611], [6.066, 5.116, 11.54], [8.942, 0.396, 11.788], [5.06, 0.762, 14.13], [1.968, 0.674, 14.114], [7.837, 2.984, 14.495], [2.66, 2.425, 19.312], [0.876, 7.366, 12.279], [8.86, 9.245, 13.988], [1.807, 7.53, 13.587], [3.985, 7.934, 15.623], [0.782, 8.832, 11.586]]}, "run_times": ["melt and quench of 2 cells with the learned potential PET-MAD, 64 runs (160 atoms): 3,147 to 11,234 s each on 4 vCPUs (AMD EPYC, Intel Xeon).", "r²SCAN relaxation, 128 runs (160 atoms): 100 to 1,109 s each on 16 vCPUs (AMD EPYC, Intel Xeon).", "HSE06 single point, 4 runs (160 atoms): 388 to 697 s each on 16 vCPUs (AMD EPYC, Intel Xeon)."]}